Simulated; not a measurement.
{"formula": "Y3Ni3Zn8", "space_group": "Immm", "property": "plasma frequency and Fermi velocity", "method": {"name": "r²SCAN", "program": "The DFT code and BoltzTraP2 26.3.1", "known_error": "In our tests on 28 metals, its plasma frequencies missed the measured ones by 13% in the median and were mostly too high, most of all in the magnets Fe and FeSn, at 1.7 and 2.6 times the measured."}, "notes": ["BoltzTraP2 interpolated the bands from 1106 irreducible k-points. The sums over the Fermi surface are at 300 K, without spin–orbit coupling. The plasma frequency is Drude's, unscreened. All electrons are taken to have one mean free path λ, which isn't calculated. Correlations that make electrons heavier are left out."], "structure": {"cell": {"a": 4.163, "b": 9.055, "c": 12.265}, "sites": [["Y", "2a", 0, 0, 0], ["Y", "4i", 0, 0, 0.3222], ["Ni", "2d", 0.5, 0, 0.5], ["Ni", "4h", 0, 0.2095, 0.5], ["Zn", "8l", 0, 0.2831, 0.1158], ["Zn", "8l", 0, 0.3574, 0.3308]], "relaxed_in": "r²SCAN", "starting_structure": "a calculated one from the Alexandria database"}, "values": {"plasma_frequency_eV": 3.72, "rms_fermi_velocity_1e5_m_per_s": 4.35, "resistivity_times_mean_free_path_1e-16_ohm_m2": 16.2, "lowest_plasma_frequency_eV": 2.92, "highest_plasma_frequency_eV": 4.47, "resistivity_times_mean_free_path_along_best_axis_1e-16_ohm_m2": 11.2, "resistivity_times_mean_free_path_along_worst_axis_1e-16_ohm_m2": 25.2}, "ground_state": {"method": "r²SCAN", "program": "dft", "energy_above_hull_meV_per_atom": 44, "magnetic_order": "none"}, "notes_on_the_results": {"notes": ["The plasma frequency is 4.47 eV along a, 3.61 along c and 2.92 along b, with a root mean square of 3.72. On their own k-mesh, these sums have 0.46 states per eV and atom at the Fermi level.", "The resistivity times λ is 11.2 × 10⁻¹⁶ Ω m² along a, 17.9 along c and 25.2 along b, with a harmonic mean of 16.2."]}, "run_times": {"this_property": ["r²SCAN single point with band energies, 7 runs (14 atoms, 288 k-points): from 14 s (bands at 64 k-points) to 47 s (bands at 1,106 k-points) on 16 vCPUs, summing to 3.6 min.", "BoltzTraP2, band interpolation and Boltzmann transport, 4 runs (14 atoms, 8 bands): from 3 s (64 irreducible k-points) to 8 s (1,106 irreducible k-points) on 4 vCPUs (AMD EPYC), summing to 18 s.", "Together these used 59 vCPU-minutes."]}}